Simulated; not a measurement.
{"formula": "Sr2Au2Zn3", "space_group": "C2/m", "property": "Bader charges", "method": {"name": "r²SCAN, with Bader's analysis of the density", "program": "our DFT code", "known_error": "In our tests on over 100 crystals, our DFT code's and VASP's mean charges of an element differed by 0.01 e in the median, and by about 0.3 e at most, in perchlorates, where our DFT code's match a calculation with all the electrons."}, "notes": ["Sites are numbered by element in the order of the structure's list, and are given only where an element's atoms differ by 0.05 e or more.", "A Bader charge is not an oxidation state: in a salt it's usually smaller, and in an alloy it also counts how the atoms share the space.", "Our own script averages the atoms' charges, and gives any maximum of the density on a bond between two like atoms of a non-metal or metalloid to those atoms.", "Electrons between the atoms, as in an electride, count as an atom's unless the density has a maximum there.", "The values leave out spin–orbit coupling."], "values": {"mean_charges_e": {"Sr": 1.34, "Au": -1.26, "Zn": -0.06}, "charges_of_unlike_sites_e": {"Zn1": 0.1, "Zn2": -0.13}, "mean_basin_volumes_Å3": {"Sr": 20.4, "Au": 29.0, "Zn": 20.4}}, "structure": {"cell": {"a": 11.243, "b": 4.246, "c": 7.555, "beta": 117.31}, "sites": [["Sr", "4i", 0.3663, 0, 0.2376], ["Au", "4i", 0.36, 0, 0.7936], ["Zn", "2a", 0, 0, 0], ["Zn", "4i", 0.1492, 0, 0.4286]], "relaxed_in": "r²SCAN", "starting_structure": "a calculated one from the Alexandria database"}, "ground_state": {"method": "r²SCAN", "program": "our DFT code", "energy_above_hull_meV_per_atom": 66, "magnetic_order": "none"}, "run_times": {"this_property": ["Our DFT code, r²SCAN single point with Bader charges (7 atoms, 576 k-points): 16 s on 16 vCPUs (AMD EPYC)."]}}